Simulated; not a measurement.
{"formula": "Fr3Co2Br8", "space_group": "R-3m", "property": "band gap", "method": {"name": "HSE06, without phonons or spin–orbit coupling", "program": "dft", "known_error": "In our tests HSE06 and r²SCAN disagreed on which magnets are half-metals, as on Co₂MnSi and Co₂FeSi, and we have no test of one spin's gap against measurement."}, "notes": ["HSE06 exaggerates a metal's splitting of the spins, and can make a half-metal of one that really has no such gap, or no moments.", "The calculation keeps the crystal's symmetry, so it could miss a gap that needs orbitals or charges to order, or atoms to pair.", "The remaining notes are on the crystal's structure and ground state.", "Nearly all the compounds of Fr from which the hull is built are copies of like elements' compounds, so a missing competing phase is likelier than usual.", "r²SCAN+U+rVV10 can choose the wrong magnetic order, or give one to a crystal that really has none."], "caution": "The crystal's structure or ground state is in some doubt; see the notes after the results.", "structure": {"cell": {"a": 7.426, "c": 30.248}, "sites": [["Fr", "3a", 0, 0, 0], ["Fr", "6c", 0, 0, 0.2083], ["Co", "6c", 0, 0, 0.4064], ["Br", "6c", 0, 0, 0.3279], ["Br", "18h", 0.1623, 0.8377, 0.1035]], "relaxed_in": "r²SCAN+U+rVV10 (U = 2.3 eV on Co)", "starting_structure": "a guess, made by putting other elements into another crystal's structure, with its cell estimated from like compounds, by learned potentials and a fit to DFT's volumes"}, "values": {"band_gap_eV": 0.0}, "ground_state": {"method": "r²SCAN+U+rVV10", "program": "dft", "energy_above_hull_meV_per_atom": 66, "band_gap_eV": 0.0, "band_gap_with_spin_orbit_eV": 0.0, "magnetic_order": "ferromagnetic", "kind_of_order_is_decided_in_this_method": false}, "notes_on_the_results": {"notes": ["It is a half-metal in HSE06: the minority spin has a gap of 4.05 eV, with the Fermi level about 0.3 eV above the gap's lower edge.", "In r²SCAN+U+rVV10 it is a half-metal too.", "The remaining notes are on the crystal's structure and ground state.", "The magnetic order is undecided, since the lowest states are too close to rank with confidence.", "The crystal comes out as a metal with its U, which suits insulators: a U favours moments, and an order of charges or orbitals that would open a gap can be missed."]}, "run_times": {"this_property": ["HSE06 single point with band energies, 2 runs (13 atoms, 16 k-points, bands at 5 k-points, spin-polarised): 27 to 79 s each on 32 vCPUs.", "PBEsol+U single point, 2 runs (13 atoms, 2×2×2 k-mesh, spin-polarised): 18 to 26 s each on 4 vCPUs (Intel Xeon).", "PBEsol+U search for the lowest filling of the orbitals (13 atoms, 2×2×2 k-mesh, spin-polarised, light settings): 72 s on 4 vCPUs (Intel Xeon).", "Together these used 64 vCPU-minutes."]}}